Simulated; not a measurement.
{"formula": "La6Ir2Te3Se", "space_group": "C2/m", "property": "electric field gradients and quadrupole couplings", "method": {"name": "r²SCAN+rVV10", "program": "dft", "known_error": "These runs use's own PAW data, which differ from the ground state's."}, "notes": ["The gradients are for atoms at rest. Vzz is the tensor's principal value of largest size. A coupling is the size of eQVzz/h, for the isotope's tabulated quadrupole moment Q (Stone, IAEA, INDC(NDS)-0833, 2021). A site's number counts its element's sites in the structure's order.", "Spin–orbit coupling is left out, which can move the gradients at and beside Ir and Te. In our tests it moved some heavy elements' by next to nothing, and Bi's in Bi₂Se₃ by over half."], "values": {"sites": {"La1": {"Vzz_1e21_V_per_m2": -4.2, "asymmetry": 0.71, "isotope": "139La", "quadrupole_coupling_size_MHz": 20.9, "highest_NQR_line_MHz": 4.24}, "La2": {"Vzz_1e21_V_per_m2": -5.75, "asymmetry": 0.01, "isotope": "139La", "quadrupole_coupling_size_MHz": 28.6, "highest_NQR_line_MHz": 6.14}, "La3": {"Vzz_1e21_V_per_m2": -0.81, "asymmetry": 0.07, "isotope": "139La", "quadrupole_coupling_size_MHz": 4.05, "highest_NQR_line_MHz": 0.868}, "Ir": {"Vzz_1e21_V_per_m2": 15.0, "asymmetry": 0.51, "Vzz_axis": "towards a neighbouring La", "isotope": "191Ir", "quadrupole_coupling_size_MHz": 297, "highest_NQR_line_MHz": 155}, "Te1": {"Vzz_1e21_V_per_m2": 3.39, "asymmetry": 0.42}, "Te2": {"Vzz_1e21_V_per_m2": 3.69, "asymmetry": 0.35}, "Se": {"Vzz_1e21_V_per_m2": -1.29, "asymmetry": 0.61}}}, "structure": {"cell": {"a": 19.5, "b": 4.32, "c": 9.132, "beta": 106.7}, "sites": [["La", "4i", 0.1682, 0, 0.6207], ["La", "4i", 0.1772, 0, 0.065], ["La", "4i", 0.4821, 0, 0.2488], ["Ir", "4i", 0.3328, 0, 0.1653], ["Te", "2a", 0, 0, 0], ["Te", "4i", 0.3411, 0, 0.6601], ["Se", "2c", 0, 0, 0.5]], "relaxed_in": "r²SCAN+rVV10", "starting_structure": "a calculated one from the Alexandria database"}, "ground_state": {"method": "r²SCAN+rVV10", "program": "dft", "energy_above_hull_meV_per_atom": 0, "magnetic_order": "none"}, "notes_on_the_results": {"notes": ["By Löwdin's projections in the DFT code, Ir's d orbitals hold 8.13 electrons, and dxy + dx²−y² − (dxz + dyz)/2 − dz² is +0.07, with z along the axis of Vzz. These counts move charge from anions to cations, so they compare only between sites with like neighbours, and to about 0.03 electron. A positive imbalance makes Vzz more positive, but uneven p orbitals, which aren't counted, often outweigh it.", "The gradient at Ir is less sure than the known error says.", "At La1, La2, La3, Te1, Te2 and Se, a coarser mesh of k-points may change the gradient by up to a quarter, or by 0.04 × 10²¹ V/m² where it is small."]}, "run_times": {"this_property": ["r²SCAN+rVV10 single point with electric field gradients (12 atoms, 525 k-points): 65 s on 16 vCPUs (Intel Xeon).", "r²SCAN+rVV10 single point with electric field gradients on a coarser k-mesh as a check (12 atoms, 288 k-points): 2.3 min on 4 vCPUs (Intel Xeon).", "r²SCAN+rVV10 single point (12 atoms, 288 k-points): 35 s on 16 vCPUs (AMD EPYC).", "Together these used 36 vCPU-minutes."]}}